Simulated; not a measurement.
{"formula": "MgZr2TiN", "space_group": "P4/mmm", "property": "electric field gradients and quadrupole couplings", "method": {"name": "r²SCAN", "program": "dft", "known_error": "In our tests on 74 crystals, none a known magnet or with a U, 83 quadrupole couplings lay typically 10% from the measured ones, but small ones can be far off, and in four salts with nearly degenerate d orbitals Fe's Mössbauer splittings were mostly 1.6 to 3 times too large."}, "notes": ["The gradients are for atoms at rest. Vzz is the tensor's principal value of largest size. A coupling is the size of eQVzz/h, for the isotope's tabulated quadrupole moment Q (Stone, IAEA, INDC(NDS)-0833, 2021).", "The gradients are those of the magnetic state, whose order, uneven filling of the orbitals or slight distortion can give a site a gradient or an asymmetry that the structure's symmetry forbids. Where it makes a site's atoms differ, the largest is given. An NQR line leaves out the hyperfine field of that order, which would split it.", "The remaining notes are on the crystal's structure and ground state.", "r²SCAN can give a metal moments that are too large, or that the real one lacks, and can choose the wrong order."], "caution": "Some of these results are doubtful; see the notes after them.", "values": {"sites": {"Mg": {"Vzz_1e21_V_per_m2": -0.33, "asymmetry": 0.0, "isotope": "25Mg", "quadrupole_coupling_size_MHz": 1.58, "highest_NQR_line_MHz": 0.474}, "Zr": {"Vzz_1e21_V_per_m2": -11.7, "asymmetry": 0.18, "isotope": "91Zr", "quadrupole_coupling_size_MHz": 49.9, "highest_NQR_line_MHz": 14.9}, "Ti": {"Vzz_1e21_V_per_m2": -10.1, "asymmetry": 0.0, "isotope": "49Ti", "quadrupole_coupling_size_MHz": 60.2, "highest_NQR_line_MHz": 12.9}, "N": {"Vzz_1e21_V_per_m2": -1.98, "asymmetry": 0.0, "Vzz_axis": "along c (towards a neighbouring Ti)", "isotope": "14N", "quadrupole_coupling_size_MHz": 0.979, "highest_NQR_line_MHz": 0.734}}}, "structure": {"cell": {"a": 4.581, "c": 4.097}, "sites": [["Mg", "1a", 0, 0, 0], ["Zr", "2e", 0, 0.5, 0.5], ["Ti", "1c", 0.5, 0.5, 0], ["N", "1d", 0.5, 0.5, 0.5]], "relaxed_in": "r²SCAN", "starting_structure": "a calculated one from the Alexandria database"}, "ground_state": {"method": "r²SCAN", "program": "dft", "energy_above_hull_meV_per_atom": 55, "magnetic_order": "antiferromagnetic"}, "notes_on_the_results": {"notes": ["By Löwdin's projections, N's p orbital along the axis of Vzz holds 1.45 electrons, and the two across it 1.40 each on average. These counts move charge from anions to cations, so they compare only between sites with like neighbours, and to about 0.03 electron. In our tests an imbalance of under 0.2 electron followed the gradient poorly.", "At Mg, Zr and Ti, a coarser mesh of k-points may change the gradient by up to a quarter, or by 0.04 × 10²¹ V/m² where it is small."]}, "run_times": {"this_property": ["r²SCAN single point with electric field gradients, 2 runs (10 atoms, spin-polarised): 16 s (2,268 k-points) and 19 s (1,078 k-points) on 16 vCPUs (AMD EPYC).", "r²SCAN single point (10 atoms, 512 k-points, spin-polarised): 61 s on 4 vCPUs (Intel Xeon).", "Together these used 13 vCPU-minutes."]}}